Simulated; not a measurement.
{"formula": "CdInPS", "space_group": "R3m", "property": "point defect", "of": {"defect": "In vacancy"}, "method": {"name": "r²SCAN+rVV10 supercell at one k-point, searched from several starting structures in PBEsol, corrected for its size, and set against HSE06's band edges", "program": "VASP 6.6.1, with our DFT code for the band edges and the permittivity, and pydefect 0.10.1 for the correction"}, "notes": ["Charges from +3 to −3 were calculated, in a supercell of 48 atoms whose images lie 11.0 Å apart. There, at one mean-value k-point, away from Γ, VASP relaxed 42 defect structures with PBEsol, and then, with r²SCAN+rVV10, the best at each charge that the defect held. A relaxation stops, often at its first step in the second functional, once it is predicted to gain under 4 meV more in the first or 8 meV in the second, and that gain is counted. One that runs out of steps may have up to 50 meV left. The size correction (after Kumagai and Oba) uses a static permittivity of 10.6 to 10.8 by axis.", "The remaining notes are on the crystal's structure and ground state.", "The gap in r²SCAN+rVV10 is typically 20 to 30% too narrow, by our tests."], "caution": "Some of these results are doubtful; see the notes after them.", "values": {"host_band_gap_eV": 1.58, "stable_charges": [3, 1, -1, -2, -3], "further_charges_may_be_stable": true, "transition_levels": [{"charges": "+3/+1", "above_valence_band_eV": 0.27, "below_conduction_band_eV": 1.31}, {"charges": "+1/-1", "above_valence_band_eV": 1.23, "below_conduction_band_eV": 0.35}, {"charges": "-1/-2", "above_valence_band_eV": null, "below_conduction_band_eV": null}, {"charges": "-2/-3", "above_valence_band_eV": 1.4, "below_conduction_band_eV": 0.18}], "formation_energy_with_fermi_level_at_valence_band_top_eV": {"+3": 1.33, "+2": 1.89, "+1": 1.88, "0": 3.26, "-1": 4.34, "-2": 5.61, "-3": 7.01}, "formation_energy_with_fermi_level_in_mid_gap_eV": 2.67, "growth_for_these_energies": {"favours_the_defect": "most", "chemical_potentials_from_elements_at_0_K_eV": {"In": -0.7}, "in_equilibrium_with": ["the phases into which the crystal would decompose, in its place", "solid CdS from the Materials Project", "solid InP from the Materials Project", "solid CdIn₂S₄ from the Materials Project", "solid CdP₄ from the Materials Project"]}, "opposite_growth": {"chemical_potentials_from_elements_at_0_K_eV": {"In": 0.0}, "in_equilibrium_with": ["the phases into which the crystal would decompose, in its place", "elemental In"], "adds_to_formation_energy_eV": 0.7}, "unpaired_electrons": {"+3": 0, "+1": 0, "-1": 0, "-2": null, "-3": null}, "capture_of_a_carrier": {"charge_before": 3, "captures": "electron", "zero_phonon_line_eV": 1.02, "relaxation_energy_eV": 0.62, "mean_phonon_energy_meV": 12, "huang_rhys_factor": 51.5, "classical_barrier_to_nonradiative_capture_eV": 0.06, "emission_peak_if_radiative_eV": null, "emission_width_at_300_K_eV": null}}, "structure": {"cell": {"a": 4.148, "c": 20.371}, "sites": [["Cd", "3a", 0, 0, 0], ["In", "3a", 0, 0, 0.4966], ["P", "3a", 0, 0, 0.1242], ["S", "3a", 0, 0, 0.6208]], "relaxed_in": "r²SCAN+rVV10", "starting_structure": "a calculated one, made by putting other elements into a structure from the Materials Project or the Crystallography Open Database and relaxing it with the learned potential PET-OMat"}, "ground_state": {"method": "r²SCAN+rVV10", "program": "our DFT code", "energy_above_hull_meV_per_atom": 12, "magnetic_order": "none"}, "notes_on_the_results": {"notes": ["Aligned by the mean electrostatic potential, HSE06's valence-band top lies 0.25 eV below r²SCAN+rVV10's, and its conduction-band bottom 0.19 eV above r²SCAN+rVV10's, whose gap is 1.14 eV with the supercell's settings. Unless it is said below, a deep level stays put while those edges move, so its depth changes by that edge's shift.", "The level (+3/+1) takes more than one electron at once (negative U), and there the charge +2 lies 0.29 eV higher. The level (+1/−1) takes more than one electron at once (negative U), and there the charge 0 lies 0.15 eV higher.", "At a charge of −3, its 3 nearest P (at first 2.52 Å away) move about 0.4 Å inwards, and its nearest S (at first 2.53 Å away) moves about 0.1 Å inwards. At a charge of −2, with one unpaired electron and 57% of the atoms' spin on one P, its 3 nearest P (at first 2.52 Å away) move by 0.1 to 0.4 Å inwards, and its nearest S (at first 2.53 Å away) moves about 0.1 Å inwards. At a charge of −1, one P atom nearby moves 2.1 Å, into the empty site, and then has 2 P at 2.26 to 2.28 Å and 1 Cd at 2.73 Å. At a charge of +1, one P atom nearby moves 2.6 Å, into the empty site, and then has 1 S at 2.17 Å and 2 P at 2.25 Å. At a charge of +3, one P atom nearby moves 2.5 Å, into the empty site, and then has 1 S at 2.17 Å and 2 P at 2.24 Å.", "These energies put the crystal 12 meV per atom above its competing phases of other formulas, which is within the functional's error, so it is taken as level with them, which narrows the chemical potentials' range or fixes them.", "At a charge of +3 the defect can capture an electron from the conduction-band bottom, which frees 1.02 eV. The atoms then move, by 9.5 amu^½ Å in mass-weighted distance, and give 0.62 eV to phonons, so the emission peaks at 0.40 eV. Of that relaxation, 0.03 eV is the correction for the cell's size, mostly for the ions' polarisation beyond it. The motion and its forces are only those within the cell. By the forces that set off that motion, the phonons' mean energy is 12 meV, and so the Huang–Rhys factor is 52. That makes the band 0.20 eV wide at half its height in the cold, and 0.42 eV at 300 K. The two states' parabolas cross 0.06 eV up, which is the classical barrier to capture without light. Any error in HSE06's gap passes into these energies. This capture is at the level (+3/+2), 0.56 eV above the valence-band top and 1.02 eV below the conduction-band bottom. That isn't among the levels above, since the state at a charge of +2 misses being stable by 0.29 eV where it comes nearest. In that state, with one unpaired electron and 45% of the atoms' spin on two In, one P atom nearby moves 2.5 Å, into the empty site, and then has 1 S at 2.17 Å and 2 P at 2.25 Å. Stiff modes rule the phonons' mean energy, so the Huang–Rhys factor is a lower bound. By these energies so much of what the capture frees goes to phonons that it would hardly give light, so its peak and width are only for information. In our tests in GaN, this method's emission peaks were 0.15 to 0.9 eV too low.", "At a charge of −1 or above, the vacancy's holes can bond the anions around it in many ways. So further starting structures brought those anions together, or moved one towards the empty site. The most promising new structures, if any, were also relaxed in r²SCAN+rVV10, and count where it finds them clearly lower. A still lower one isn't ruled out. That near the valence-band top, and at so high a charge, (+3/+1) may not lie in the gap at all, given the error of the correction for the cell's size. That near the conduction-band bottom, and at so high a charge, (−2/−3) may not lie in the gap at all, given the error of the correction for the cell's size.", "With the Fermi level at the conduction-band bottom, Cd on In's site and a distant vacancy of Cd together cost 1.2 eV less, so there this vacancy may turn into such a pair.", "The size correction reaches 2.2 eV, so the energy at a charge of −3 is less sure. The level (−2/−3) lies inside r²SCAN's own conduction band, and would leave the gap if it moved with that edge to HSE06's. The charge −2 is stable by only 0.07 eV, which is within this method's error, so it may not be stable at all. At a charge of −1, +1 and +3 it has in effect become P on In's site beside a vacancy of P. No barrier to that change was calculated, so a plain vacancy may persist, with other levels. Only the nearest neighbours are listed, so longer bonds may be left out.", "The charge −1 is stable by only 0.03 eV, which is within this method's error, so it may not be stable at all.", "Separate calculations, on this crystal or similar ones, suggest that, at a charge of −2 or −3, the vacancy may have a lower structure than this search found, in which an atom of another element has left its own site for the empty one. So the values that this is estimated to change most aren't given, and others may be off by some tenths of an eV. The other values and notes are for the structures that were found, which may persist behind a barrier that wasn't calculated."], "on_the_method": {"known_error": "This sort of defect wasn't checked systematically, but donors' levels deeper than 0.1 eV were 0.4 eV from measured ones on average, and anion vacancies' 0.6 eV; formation energies were 0.5 eV off for Schottky and Frenkel pairs, nearly all in halides, and a like calculation of neutral oxygen vacancies was 0.8 eV off."}}, "run_times": {"this_property": ["Our DFT code, r²SCAN single point, 2 runs (4 atoms): 5 s (108 k-points) and 9 s (392 k-points) on 4 vCPUs (AMD EPYC).", "Our DFT code, r²SCAN single point with band energies, 2 runs (4 atoms, 108 k-points): 5 s (bands at 3 k-points) and 8 s (bands at 68 k-points) on 4 vCPUs (AMD EPYC).", "Our DFT code, HSE06 single point (4 atoms, 196 k-points): 12 s on 16 vCPUs (AMD EPYC).", "Our DFT code, r²SCAN single point with band energies (4 atoms, 196 k-points, bands at 4 k-points): 5 s on 4 vCPUs (AMD EPYC 9R45).", "Our DFT code, r²SCAN DFPT Γ-point phonons, permittivity and Born charges with their ground state (4 atoms, 256 k-points, 864-point k-mesh for the density and further k-points of its own for the field's response): 62 s on 4 vCPUs (Intel Xeon 6975P-C).", "pydefect, finite-size charge corrections, 52 runs: 2 to 3 s each on 4 vCPUs (AMD EPYC), summing to 2.3 min.", "Its runs, timed or not, include those on the perfect crystal, and any on an element, but not those behind its hull of competing phases."]}}